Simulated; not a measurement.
{"formula": "Ca2GaRuO6", "space_group": "P2_1/c", "property": "surface energy and band edges", "of": {"face": "(0 0 1)", "terminations": ["Ca2O2, with 2 O at 1.57 Å beneath it as cut", "2 O, with GaRu at 0.34 Å beneath it as cut"]}, "method": {"name": "r²SCAN on a slab, with HSE06 for the band edges that are marked so", "program": "dft", "known_error": "Magnets with a gap are untested, and on ten faces of other crystals ionisation energies were on average 0.8 eV too low in r²SCAN and 0.4 eV off in HSE06, and up to 1.7 and 1.1 too low."}, "notes": ["The slab was started in the crystal's magnetic order, and no other was tried at the face.", "The band edges are the crystal's own, and leave out the face's states in the gap, which either side may hold.", "The moments are sizes, for each element's outermost atoms, however deep those lie. Each is within a sphere whose radius is about 0.4 of its atom's shortest bond, so a change in that bond at the face changes the value by that alone.", "The cut breaks 20.5 Ca–O (2.34 to 2.67 Å), 3.4 Ga–O (1.97 Å) and 3.4 Ru–O (1.95 Å) bonds per nm², for the two new faces together.", "The slab's two sides differ, so its energy and stress are their means, and any pair of numbers is in the order of the terminations.", "The slab's atoms weren't shaken in DFT, so any distortion that orders the orbitals at the face may have been missed. In our tests with a U on six faces whose ions have a choice of orbitals, shaking lowered two surface energies, by 12 and 23%.", "The slab is bare and stoichiometric. A learned potential (PET-OMat) chose its cut and starting positions, from which r²SCAN relaxed it, with its middle held. A reconstruction may have been missed.", "The remaining notes are on the crystal's structure and ground state.", "r²SCAN can choose the wrong magnetic order, or give one to a crystal that really has none."], "caution": "The crystal's structure or ground state is in some doubt; see the notes after the results.", "values": {"mean_surface_energy_J_per_m2": 1.4, "ionisation_energy_eV": [3.84, 6.14], "electron_affinity_eV": [2.76, 5.07], "ionisation_energy_hse06_eV": [4.8, 7.07], "electron_affinity_hse06_eV": [2.45, 4.72], "filled_surface_states_above_valence_top_eV": 0.4, "mean_tensile_surface_stress_averaged_over_directions_N_per_m": 1.6, "outer_atoms_move_out_from_slab_middle_A": [{"O": 0.01, "Ca": -0.2}, {"O": -0.03}], "moment_within_spheres_of_topmost_atoms_μB": [{"Ru": 1.54}, {"Ru": 1.37}], "their_moment_within_spheres_in_the_crystal_μB": [{"Ru": 1.55}, {"Ru": 1.55}]}, "structure": {"cell": {"a": 5.35, "b": 5.465, "c": 9.299, "beta": 125.12}, "sites": [["Ca", "4e", 0.2605, 0.0502, 0.7491], ["Ga", "2a", 0, 0, 0], ["Ru", "2d", 0.5, 0, 0.5], ["O", "4e", 0.1662, 0.0219, 0.2511], ["O", "4e", 0.2498, 0.7047, 0.0436], ["O", "4e", 0.3425, 0.2083, 0.0447]], "relaxed_in": "r²SCAN", "starting_structure": "a calculated one from the Alexandria database", "slab": {"atoms": 120, "thickness_A": 22.8, "surface_cell": {"a": 7.65, "b": 7.65, "gamma": 91.2}}}, "ground_state": {"method": "r²SCAN", "program": "dft", "energy_above_hull_meV_per_atom": 0, "magnetic_order": "antiferromagnetic"}, "notes_on_the_results": {"notes": ["The remaining notes are on the crystal's structure and ground state.", "Without a U, the gap in r²SCAN of a compound with moments on an open d shell can be several times too narrow.", "The ground state leaves out spin–orbit coupling, which is strong on Ru, and can change or remove the moments, and with them the order and any gap."]}, "run_times": {"this_property": ["The learned potential PET-OMat, first guess at the structure, which DFT may not use (40 atoms): 7 s on 4 vCPUs (Intel Xeon).", "The learned potential PET-OMat, screening and relaxations of candidate slabs, 4 runs: from 2.8 min (at most 96 atoms, 1 face) to 13 min (at most 200 atoms, 8 faces) on 16 vCPUs, summing to 23 min.", "r²SCAN relaxation in a fixed cell, 8 runs (spin-polarised, cell with vacuum): from 56 s (80 atoms, 6 k-points, 6 steps) to 6.5 min (120 atoms, 9 k-points, 6 steps) on 16 vCPUs, summing to 29 min.", "r²SCAN single point, 18 runs (spin-polarised): from 14 s (40 atoms, 30 k-points) to 4.5 min (120 atoms, 16 k-points, cell with vacuum) on 16 vCPUs, summing to 29 min.", "r²SCAN single point with band energies, 5 runs (spin-polarised): from 12 s (40 atoms, 16 k-points, bands at 1 k-point) to 8.0 min (120 atoms, 16 k-points, bands at 20 k-points, cell with vacuum) on 16 vCPUs (AMD EPYC), summing to 30 min.", "HSE06 single point (40 atoms, 16 k-points, spin-polarised): 74 s on 16 vCPUs (AMD EPYC).", "HSE06 single point, 4 runs (80 atoms, spin-polarised, cell with vacuum): from 6.2 min (4 k-points) to 22 min (9 k-points) on 16 vCPUs, summing to 58 min.", "Together these used 45 vCPU-hours.", "These runs were for 4 cuts of its faces together."]}}